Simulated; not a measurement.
{"formula": "Mg8Ni4B", "space_group": "Fd-3m", "property": "optical response and colour of a metal", "method": {"name": "r²SCAN", "program": "dft", "known_error": "In our tests on 21 metals, its reflectance near 633 nm missed the measured one by 4 percentage points in the median, but by 19 to 28 in copper, TiN and AuAl₂, and in an earlier test by 38 in VN."}, "notes": ["The spectrum is that of independent particles, without local fields or spin–orbit coupling. The free electrons' damping isn't calculated, but taken as 0.1 eV. The transitions between bands are smeared by 0.1 eV, and their lifetimes, which would smooth peaks and dips, are left out.", "A reflectance is a flat surface's at normal incidence, and the colour is that of its mirror reflection in daylight. They and ε are means over polarisations. The film is free-standing and has that mean ε, and the sunlight is AM1.5G. The sphere is far smaller than the wavelength, and a value for a range is a mean over photon energy.", "The lowest plasmon is taken as the first energy at which ε₁ rises through zero with an ε₂ under 2, or under 5 if that zero is sharp. The strongest peak of energy loss can lie far higher. Over 8 eV ε₁ often grazes zero, so the plasmon can be many eV wide, and another zero could have counted. Its energy hasn't been tested against measurement."], "structure": {"origin_choice": 2, "cell": {"a": 11.863}, "sites": [["Mg", "16c", 0, 0, 0], ["Mg", "48f", 0.4303, 0.125, 0.125], ["Ni", "32e", 0.218, 0.218, 0.218], ["B", "8a", 0.125, 0.125, 0.125]], "relaxed_in": "r²SCAN", "starting_structure": "a guess, made by putting other elements into another crystal's structure, and relaxing or resizing it with learned potentials"}, "values": {"unscreened_plasma_energy_of_free_electrons_eV": 3.33, "lowest_plasmon_eV": 13.19, "interband_onset_eV": null, "reflectance_percent": {"450 nm": 65, "550 nm": 69, "633 nm": 67, "650 nm": 66}, "permittivity_at_633_nm": {"ε1": -11, "ε2": 27}, "interband_ε2": {"0.5 eV": 117, "0.75 eV": 42, "1 eV": 35, "1.25 eV": 39, "1.5 eV": 36, "2 eV": 26, "3 eV": 9.8, "5 eV": 3.4}, "plasmonic_quality_−ε1/ε2_at_633_nm": 0.4, "colour_CIELAB": {"L*": 86, "a*": -2, "b*": 2, "C*": 3}, "sunlight_absorbed_by_an_opaque_piece_percent": 32, "daylight_through_a_10_nm_film_percent": 19, "absorption_of_a_small_sphere_in_water_um2_per_um3": {"400 to 700 nm": 14, "700 to 1350 nm": 4.0}, "mean_interband_ε2_from_800_to_2500_nm": 46}, "ground_state": {"method": "r²SCAN", "program": "dft", "energy_above_hull_meV_per_atom": 0, "magnetic_order": "none"}, "notes_on_the_results": {"notes": ["With the transitions between bands, the lowest plasmon lies at 13.19 eV, where the mean ε₁ rises through zero and ε₂, with the free electrons' part, is 0.60.", "The mean ε₂ of the transitions between bands is already over 1 at 0.3 eV, the lowest energy that is looked at, so no onset is given. A clear window, in which it stays under 1 just above the plasmon, is looked for only where the plasmon lies under 5 eV.", "The absorption of a small sphere of it in water has no strong, clear peak between 0.5 and 5 eV, but rises to 157 μm² per μm³ by 5 eV. The sphere's plasmon needs ε₁ near −3.5 and a small ε₂."]}, "run_times": {"this_property": ["r²SCAN single point with independent-particle optics (26 atoms, 6×6×6 k-mesh, 323 bands, k·p interpolation between the k-points): 3.6 min on 4 vCPUs (Intel Xeon)."]}}